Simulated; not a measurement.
{"formula": "NaAg2OsBr8", "space_group": "P2/m", "property": "magnetic ordering temperature, exchange couplings and magnons", "method": {"name": "r²SCAN linear response, with a classical Monte Carlo", "program": "The DFT code and UppASD 6.0.2"}, "notes": ["These values belong to the calculated collinear order, which may well not be the real one, and another order would have others.", "The spins are turned slightly, with all the electrons free to relax, and the energy is mapped on E = −Σ J e·e over pairs of unit vectors, so a positive J favours parallel spins.", "The model leaves out anisotropy, which can hold a collinear order against a small gain.", "The Curie–Weiss temperature is much rougher than an ordering temperature, and can have the wrong sign where couplings compete.", "A coupling's neighbours are the number of such pairs that an atom of its first site has, on average.", "An element's sites are numbered as they come in the structure.", "The values leave out spin–orbit coupling.", "The remaining notes are on the crystal's structure and ground state.", "Without a U, r²SCAN+rVV10 can turn an insulating oxide or halide with moments into a metal.", "The magnetic orders were compared without spin–orbit coupling, which is strong on Os, and can change which is lowest.", "r²SCAN+rVV10 can give a metal moments that are too large, or that the real one lacks, and can choose the wrong order."], "caution": "Some of these results are doubtful; see the notes after them.", "values": {"neel_temperature_K": null, "mean_field_temperature_K": null, "curie_weiss_temperature_K": -75, "model_keeps_the_order": false, "magnon_bandwidth_meV": null, "mean_spins_with_what_they_induce_μB": {"Os": 2.58}, "chief_couplings": [{"pair": "Os–Os", "distance_Å": 6.4, "neighbours": 2, "spins": "parallel", "J_meV": -3.69}, {"pair": "Os–Os", "distance_Å": 6.85, "neighbours": 2, "spins": "opposed", "J_meV": -2.21}, {"pair": "Os–Os", "distance_Å": 7.38, "neighbours": 2, "spins": "opposed", "J_meV": -3.9}, {"pair": "Os–Os", "distance_Å": 10.3, "neighbours": 4, "spins": "parallel", "J_meV": 0.52}, {"pair": "Os–Os", "distance_Å": 10.59, "neighbours": 4, "spins": "opposed", "J_meV": -0.64}, {"pair": "Os–Os", "distance_Å": 10.94, "neighbours": 4, "spins": "opposed", "J_meV": -0.49}, {"pair": "Os–Os", "distance_Å": 11.01, "neighbours": 2, "spins": "opposed", "J_meV": 0.49}]}, "structure": {"cell": {"a": 6.397, "b": 8.073, "c": 6.847, "beta": 112.41}, "sites": [["Na", "1a", 0, 0, 0], ["Ag", "2k", 0, 0.2309, 0.5], ["Os", "1b", 0, 0.5, 0], ["Br", "2m", 0.2704, 0, 0.7485], ["Br", "2n", 0.2163, 0.5, 0.7668], ["Br", "4o", 0.2585, 0.2866, 0.2271]], "relaxed_in": "r²SCAN+rVV10", "starting_structure": "a calculated one from the Alexandria database"}, "ground_state": {"method": "r²SCAN+rVV10", "program": "dft", "energy_above_hull_meV_per_atom": 19, "magnetic_order": "antiferromagnetic"}, "notes_on_the_results": {"notes": ["An oxide or a halide without a gap is often a false metal, whose couplings can be far from the real crystal's.", "In this calculation it is a metal. The moment on Br3 (0.11 μB) counts as induced, and not as a spin. Induced moments are by Hirshfeld's partitioning.", "All of one atom's couplings add up to: Os +11.5 meV. In such a sum each counts as positive where it favours this order. The model fades them out between 12 and 24 Å, and each sum is of the faded ones, though the chief couplings are given whole. In the model, parallel spins lie 15 meV per spin above this order, with the structure held.", "Cooled in UppASD, the model ends in a spiral or canted state, 1.2 meV per spin below this order. That gain is 17.5% of the cooled state's energy. In that state the Os–Os pairs at 6.40 Å that are parallel in this order have a mean cosine of 0.00, and the Os–Os pairs at 10.30 Å that are parallel in this order have a mean cosine of 0.00.", "In a classical Monte Carlo (UppASD) the cooled state orders at 30 K, against 53 K in mean field. Since that state isn't the collinear order that was calculated, neither of its temperatures is given as a value. Couplings from small turns may not hold so far from the calculated order, so they suggest only that turning some spins would lower it.", "The response is on a k-mesh of 144 points, with a smearing of 0.1 eV.", "A metal's distant couplings converge slowly. In our test on 142 metals of up to 16 atoms, by the force theorem, a k-mesh 1.5 times as fine, with the couplings faded out by 36 Å, changed the mean-field temperature by a median 1%. It changed those stiffnesses and magnon speeds that we would give as values by a median 3%, and one in ten by over 14%, and it reversed the order's stability against small turns in 9 of the metals.", "The remaining notes are on the crystal's structure and ground state.", "Spin–orbit coupling takes the ground state's density of states at the Fermi level from 0.29 to 0.36 per eV per atom."]}, "run_times": {"this_property": ["r²SCAN single point (24 atoms, 30 k-points, spin-polarised, light settings): 19 s on 16 vCPUs (Intel Xeon).", "r²SCAN single point with exchange couplings (24 atoms, 144 k-points, spin-polarised): 6.6 min on 16 vCPUs (Intel Xeon).", "UppASD, classical Heisenberg Monte Carlo temperature scan with the model's ground state (2 spins and 174 couplings per cell, supercells of some thousands of spins): 6.3 min on 2 vCPUs (AMD EPYC).", "Together these used 2.1 vCPU-hours."]}}